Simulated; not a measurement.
{"formula": "Ba2ZrO4", "space_group": "I4/mmm", "property": "self-trapping of a carrier as a small polaron", "of": {"carrier": "electron"}, "method": {"name": "r²SCAN supercell at one k-point, searched from several distortions in PBEsol, with the carrier's self-interaction avoided by taking its energy from an orbital of the distorted, neutral cell and its forces from a run with a twentieth of it", "program": "VASP 6.6.1, with our DFT code for the permittivities", "known_error": "In 34 cases in oxides and halides, of which only three were free holes, it agreed with measurement on whether a carrier traps itself."}, "notes": ["A starting distortion around a single atom was calculated for Zr and Ba, and for no other element.", "The remaining notes are on the crystal's structure and ground state.", "The gap in r²SCAN is typically 20 to 30% too narrow, by our tests."], "structure": {"cell": {"a": 4.196, "c": 13.474}, "sites": [["Ba", "4e", 0, 0, 0.3527], ["Zr", "2a", 0, 0, 0], ["O", "4c", 0, 0.5, 0], ["O", "4e", 0, 0, 0.1572]], "relaxed_in": "r²SCAN", "starting_structure": "a calculated one from the Materials Project"}, "values": {"trapping_energy_eV": 0.0}, "ground_state": {"method": "r²SCAN", "program": "our DFT code", "energy_above_hull_meV_per_atom": 0, "magnetic_order": "none"}, "notes_on_the_results": {"notes": ["The supercell has 63 atoms, and its images lie 11.2 Å apart. In that cell, at one mean-value k-point, away from Γ, VASP relaxed three starting distortions with PBEsol, in which none bound the electron, and then the likeliest of them with r²SCAN. In r²SCAN, at that k-point, the undistorted cell's lowest empty orbital is 86% on Zr, 7% on Ba and 6% on O, counting only what lies within spheres about the atoms, which would miss much of it if it is s-like.", "No self-trapped electron was found. From the likeliest starting structure it spread too far to count as localised in both functionals, even when the forces that it exerts on the atoms were artificially increased. So the trapping energy is given as 0. A large polaron, wider than the cell, isn't ruled out."]}, "run_times": {"this_property": ["Our DFT code, r²SCAN single point (7 atoms, 72 k-points): 6 s on 4 vCPUs (AMD EPYC).", "Our DFT code, r²SCAN DFPT Γ-point phonons, permittivity and Born charges with their ground state (7 atoms, 72 k-points, 72-point k-mesh for the density and further k-points of its own for the field's response): 48 s on 4 vCPUs (Intel Xeon Platinum 8259CL).", "pydefect, finite-size charge corrections, 3 runs: 2 to 3 s each on 4 vCPUs (AMD EPYC), summing to 8 s."]}}